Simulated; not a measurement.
{"material": "I4/mcm Ta₅Si₃(110) on Fm-3m Cu(110)", "family": "joints between two conductors", "design": {"substrate": "Cu", "film": "Ta5Si3", "fit": 1}, "method": "One abrupt interface between two stoichiometric slabs in vacuum, at 0 K, with the film strained to the substrate. Indices are on the axes of each space group's standard setting. Each crystal was relaxed beforehand in r²SCAN+rVV10 in VASP. The learned potential PET-MAD ranked its faces and endings, and with D3 chose the arrangement, and but for magnetic metals and some other magnets set the film's thinning and inner displacements and each slab's far face, which DFT holds as they are. r²SCAN+rVV10 in our DFT code (PAW, 480 eV, dipole correction) relaxed up to 6 Å on each side of the interface, and the same atoms of each slab alone, for up to three pairs of endings. The values are those of the pair with the highest work of separation less the cost of its two cuts, which is the potential's less what the bare slabs gain in DFT.", "check_against_measurements": {"summary": "The works were compared with published values for 30 pairs. The 6 pairs of solid elements, whose values rest on estimated surface energies, were 0.27 J/m² off (root mean square), but the 24 of a metal on a carbide, nitride or boride, mostly measured as liquid drops and then raised by 28% (the median by which the solid metals' calculated surface energies exceed their liquids' measured surface tensions), were 1.3 J/m² too high on average, and their differences hardly beat predicting none (1.15 against 1.26 J/m²). The work functions of 41 faces, nearly all of elements, were 0.31 eV off, and 0.11 eV too low on average. Works between other compounds, and the distance, are unchecked. About a fifth of the library was added after this comparison: most of its magnets, ordered alloys and semimetals, every crystal of over 24 atoms, and those with Pr, Nd or a noble gas.", "properties": {"work of separation": {"bar": "missed, with an error in a change of 1.18 J/m², against a bar of 0.45 and 1.44 for predicting no change", "least_change_taken_as_resolved": "1.45 J/m²"}, "contact potential": {"bar": "missed, with an error in a change of 0.41 eV, against a bar of 0.30 and 0.82 for predicting no change", "least_change_taken_as_resolved": "0.45 eV"}}}, "warnings": ["Nothing tests how far the two crystals would react in time, or whether this interface could be grown. Other faces, endings or oxygen contents can give very different values."], "substrate": {"formula": "Cu", "space_group": "Fm-3m", "lattice_lengths_A": [3.569, 3.569, 3.569], "face": "(110)", "cells_in_the_ending": 1, "outer_planes_before_relaxing": "Cu, Cu at 1.3 Å, Cu at 2.5 Å", "bare_work_function_eV": 4.54}, "film": {"formula": "Ta5Si3", "space_group": "I4/mcm", "lattice_lengths_A": [9.935, 9.935, 5.081], "face": "(110)", "cells_in_the_ending": 1, "outer_planes_before_relaxing": "Ta₂Si, Ta₂ at 1.1 Å, Ta₂Si₂ at 2.5 Å", "on_the_relaxed_bare_face": "each element's outermost atom lies at a depth of 0.0 Å for Si and 0.0 Å for Ta", "note": "The lattice lengths are the unstrained crystal's, and the bare levels the strained film's.", "bare_work_function_eV": 4.1}, "fit": "1 cell of Ta₅Si₃(110) on 4 of Cu(110), with [001] along [1-10], in 36.0 Å² and 72 atoms; the film is strained by +1.6% and −0.6% in the plane and −0.1% along its normal", "values": {"work_of_separation_J_per_m2": 4.29, "shortest_distance_across_A": 2.32, "contact_potential_eV": -0.43}, "standard_errors": {}, "definitions": {"work_of_separation_J_per_m2": "The energy to part the interface into two relaxed slabs, with the film still strained.", "shortest_distance_across_A": "The shortest distance between an atom of the substrate and one of the film.", "contact_potential_eV": "The film's work function less the substrate's, on the bare faces that join."}, "search": ["the learned potential PET-MAD, with D3's dispersion, relaxed 30 placings of 3 pairs of endings, and has a work of separation of 4.59 J/m² for this one", "Ta₅Si₃ ends, before relaxing and in one cell of its face, in Ta₂Si, Ta₂ at 1.1 Å, Ta₂Si₂ at 2.5 Å"], "other_endings": ["in the same DFT with Ta₅Si₃ ending in Ta₂, Ta₂Si at 1.0 Å, Si₂ at 2.1 Å, which ranks 0.39 J/m² behind: contact potential −0.31 eV and work of separation 3.88 J/m², with a bare work function of 4.22 eV for Ta₅Si₃ and Si–Cu nearest across (its joined cell's furthest atom, of Cu, moved 1.14 Å)", "in the same DFT with Ta₅Si₃ ending in Si₂, Ta₂Si at 1.1 Å, Ta₂ at 2.1 Å, which ranks 0.87 J/m² behind: contact potential +0.40 eV and work of separation 3.41 J/m², with a bare work function of 4.94 eV for Ta₅Si₃ and Si–Cu nearest across (its joined cell's furthest atom, of Cu, moved 0.54 Å)"], "bonding": "shortest distance across 2.32 Å (Si–Cu, the film's atom first); contacts within 1.17 times their covalent radii and 0.7 Å of both atoms' shortest: Si–Cu 5.6 per nm² at 2.32 Å, Ta–Cu 38.9 per nm² at 2.66–2.83 Å", "structure": {"cell_A": [[-5.048, 0.0, 0.0], [-2.524, -7.139, 0.0], [0.0, 0.0, 40.32]], "symbols": "Cu Cu Cu Cu Cu Cu Cu Cu Cu Cu Cu Cu Cu Cu Cu Cu Cu Cu Cu Cu Cu Cu Cu Cu Cu Cu Cu Cu Cu Cu Cu Cu Cu Cu Cu Cu Cu Cu Cu Cu Si Si Ta Ta Si Ta Ta Ta Ta Si Si Ta Ta Si Ta Ta Si Si Ta Ta Si Ta Ta Ta Ta Si Si Ta Ta Si Ta Ta", "substrate_atoms": 40, "positions_from_the_learned_potential_A": [[-3.78, -1.79, 7.36], [-5.04, -3.57, 8.5], [-3.78, -1.78, 9.8], [-5.05, -3.57, 11.03], [-3.79, -1.78, 12.27], [-5.05, -3.57, 13.5], [-3.79, -1.78, 14.75], [-5.05, -3.57, 15.94], [-3.79, -1.7, 17.28], [-5.06, -3.56, 18.27], [-1.26, -1.79, 7.36], [-2.52, -3.57, 8.5], [-1.26, -1.78, 9.8], [-2.52, -3.57, 11.03], [-1.26, -1.78, 12.27], [-2.52, -3.57, 13.5], [-1.26, -1.77, 14.78], [-2.51, -3.57, 15.93], [-1.26, -1.68, 17.33], [-2.52, -3.57, 18.27], [-3.78, -5.36, 7.36], [-2.52, -0.0, 8.5], [-3.78, -5.35, 9.8], [-2.52, -0.0, 11.03], [-3.79, -5.35, 12.27], [-2.52, -0.0, 13.52], [-3.78, -5.36, 14.75], [-5.05, -7.14, 16.03], [-3.79, -5.44, 17.28], [-2.53, -0.0, 18.73], [-6.31, -5.36, 7.36], [-5.04, -0.0, 8.5], [-6.31, -5.35, 9.8], [-5.05, -0.0, 11.03], [-6.31, -5.35, 12.27], [-5.05, -0.0, 13.52], [-6.31, -5.37, 14.78], [-2.52, -7.14, 16.03], [-6.31, -5.45, 17.34], [-0.0, -0.0, 18.73], [-2.53, -0.0, 32.96], [-2.53, -7.14, 32.96], [-6.31, -5.03, 31.94], [-1.26, -2.1, 31.93], [-3.79, -3.57, 31.91], [-3.79, -1.06, 30.88], [-3.79, -6.08, 30.88], [-2.53, -3.57, 29.49], [-5.05, -3.57, 29.49], [-6.32, -5.93, 29.48], [-1.27, -1.21, 29.48], [-3.79, -6.1, 28.05], [-3.79, -1.04, 28.05], [-3.79, -3.57, 27.17], [-1.27, -2.11, 26.99], [-6.32, -5.03, 26.99], [-0.01, -0.0, 25.98], [-2.53, -0.0, 25.98], [-3.79, -5.03, 24.98], [-3.79, -2.1, 24.98], [-1.27, -3.57, 24.8], [-1.27, -1.04, 23.91], [-6.31, -6.1, 23.91], [-5.05, -3.57, 22.49], [-2.53, -3.57, 22.49], [-3.8, -5.92, 22.49], [-3.8, -1.22, 22.49], [-6.31, -6.16, 21.03], [-1.26, -0.98, 21.04], [-1.27, -3.57, 20.21], [-3.79, -2.06, 20.06], [-3.79, -5.07, 20.06]], "relaxed_positions_A": [[-3.78, -1.79, 7.36], [-5.04, -3.57, 8.5], [-3.78, -1.78, 9.8], [-5.05, -3.57, 11.03], [-3.79, -1.78, 12.27], [-5.05, -3.57, 13.53], [-3.79, -1.77, 14.8], [-5.06, -3.57, 15.99], [-3.79, -1.69, 17.35], [-5.06, -3.58, 18.34], [-1.26, -1.79, 7.36], [-2.52, -3.57, 8.5], [-1.26, -1.78, 9.8], [-2.52, -3.57, 11.03], [-1.26, -1.78, 12.27], [-2.52, -3.57, 13.53], [-1.26, -1.77, 14.81], [-2.52, -3.57, 15.99], [-1.26, -1.69, 17.39], [-2.52, -3.56, 18.34], [-3.78, -5.36, 7.36], [-2.52, -0.0, 8.5], [-3.78, -5.35, 9.8], [-2.52, -0.0, 11.03], [-3.79, -5.35, 12.27], [-2.52, 0.0, 13.55], [-3.78, -5.36, 14.79], [-5.05, -7.14, 16.08], [-3.79, -5.45, 17.35], [-2.53, -0.0, 18.78], [-6.31, -5.36, 7.36], [-5.04, -0.0, 8.5], [-6.31, -5.35, 9.8], [-5.05, -0.0, 11.03], [-6.31, -5.35, 12.27], [-5.05, 0.0, 13.54], [-6.31, -5.37, 14.81], [-2.53, -7.14, 16.07], [-6.32, -5.45, 17.39], [-0.0, -0.0, 18.79], [-2.52, -0.0, 33.05], [-2.52, -7.14, 33.05], [-6.31, -5.03, 32.03], [-1.26, -2.1, 32.03], [-3.78, -3.57, 32.0], [-3.78, -1.06, 30.97], [-3.78, -6.08, 30.97], [-2.53, -3.57, 29.58], [-5.05, -3.57, 29.58], [-6.32, -5.93, 29.57], [-1.27, -1.21, 29.57], [-3.79, -6.1, 28.14], [-3.79, -1.04, 28.14], [-3.79, -3.57, 27.26], [-1.27, -2.11, 27.08], [-6.31, -5.03, 27.08], [-0.0, -0.0, 26.07], [-2.53, -0.0, 26.07], [-3.78, -5.05, 25.07], [-3.8, -2.09, 25.07], [-1.27, -3.57, 24.9], [-1.27, -1.04, 23.99], [-6.31, -6.1, 23.99], [-5.05, -3.57, 22.6], [-2.53, -3.57, 22.6], [-3.79, -5.92, 22.57], [-3.79, -1.22, 22.57], [-6.32, -6.16, 21.11], [-1.26, -0.98, 21.11], [-1.27, -3.57, 20.29], [-3.8, -2.07, 20.14], [-3.78, -5.07, 20.14]], "largest_force_eV_per_A": 0.02}, "run_times": ["structure search with the learned potential PET-MAD and D3 (72 atoms): 163 s on 16 vCPUs (AMD EPYC).", "r²SCAN+rVV10 relaxation of a slab in our DFT code, 7 runs (32 to 72 atoms): 41 to 175 s each on 16 vCPUs (AMD EPYC).", "r²SCAN+rVV10 single point of a slab in our DFT code, 7 runs (32 to 72 atoms): 50 to 291 s each on 16 vCPUs (AMD EPYC)."]}